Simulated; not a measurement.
{"formula": "V8N", "space_group": "P4_2/mnm", "property": "pair of antisites", "of": {"defect": "N and V on each other's sites", "ends_as": "another defect, in which an exchanged atom lies far from the site that it was given", "charge": 0}, "method": {"name": "r²SCAN supercell, relaxed in a fixed cell", "program": "dft", "known_error": "It wasn't checked against measurement; in seven tests a larger cell changed it by up to 0.34 eV, and may change it by more where the two atoms aren't neighbours or leave their sites."}, "notes": ["Two nearby atoms of unlike elements, from among N and V, were exchanged in a supercell of 72 atoms that repeats every 10.5 Å, and all atoms were relaxed in the fixed cell.", "An element's sites are numbered in the order in which the structure lists them."], "caution": "Some of these results are doubtful; see the notes after them.", "structure": {"cell": {"a": 8.679, "c": 2.959}, "sites": [["V", "4f", 0.1569, 0.1569, 0], ["V", "4f", 0.3876, 0.3876, 0], ["V", "8i", 0.1148, 0.6269, 0], ["N", "2a", 0, 0, 0]], "relaxed_in": "r²SCAN", "starting_structure": "a calculated one from the Materials Project"}, "values": {"energy_to_exchange_two_nearby_atoms_eV": 6.32}, "ground_state": {"method": "r²SCAN", "program": "dft", "energy_above_hull_meV_per_atom": 0, "magnetic_order": "none"}, "notes_on_the_results": {"notes": ["The cheapest pair that stays exchanged is N–V1 (3.53 Å), whose exchange takes 6.32 eV.", "The exchanged N ends 1.1 Å from the site that it was given, so the energy is that of what the swap turns into, and not of a plain pair of antisites. The distances that shorten by 0.4 Å or more, to under 3.6 Å, are 1 N–V from 2.83 to 1.94 Å, 4 N–V from 2.49 to 1.97 Å, 1 V–V from 3.53 to 2.85 Å, 2 V–V from 3.82 to 3.10 Å, 1 V–V from 4.10 to 3.42 Å, 4 N–V from 4.10 to 3.42 Å and 2 more, which may include new bonds. Besides, 1 N and 2 V move by 0.7 to 1.1 Å.", "A learned potential (PET-OMat) gave DFT its first guesses, and looked for other minima only for other pairs. Also relaxed: N–V3 (3.39 Å), 0.63 eV higher; N–V2 (4.76 Å), 0.74 eV higher. N–V1 (1.93 Å), N–V3 (3.82 Å), N–V2 (2.02 Å) and N–V2 (4.65 Å) don't count, since on relaxing one of the two atoms goes back to its own site, or to another site of its element, or a like atom takes the site that it left. The relaxation kept any symmetry that the pair has, which may be all that stops its atoms from going back."]}, "run_times": {"this_property": ["The learned potential PET-OMat, relaxations of a supercell with an antisite pair, 2 runs (72 atoms): 38 s (4 defect positions) and 60 s (3 defect positions) on 16 vCPUs (Intel Xeon).", "r²SCAN relaxation in a fixed cell, 10 runs (72 atoms, 3×3×3 k-mesh): from 7.0 min (5 steps) to 20 min (15 steps) on 16 vCPUs, summing to 2.2 h.", "r²SCAN single point, 16 runs: from 14 s (18 atoms, 768 k-points) to 83 min (72 atoms, 3×3×3 k-mesh, spin-polarised) on 16 vCPUs, summing to 6.9 h.", "r²SCAN single point, 2 runs (72 atoms, 3×3×3 k-mesh, spin-polarised): 28 to 61 min each on 32 vCPUs.", "r²SCAN single point (18 atoms, 108 k-points): 16 s on 4 vCPUs (Intel Xeon).", "Together these used 194 vCPU-hours.", "Its runs, timed or not, include those on the perfect crystal."]}}